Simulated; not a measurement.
{"formula": "FeOBr", "space_group": "Pmmn", "property": "effective masses", "method": {"name": "r²SCAN+U+rVV10 without spin–orbit coupling or phonons, as the bare bands' conductivity masses, averaged over each edge's carriers at 300 K", "program": "Our DFT code and BoltzTraP2 26.3.1", "known_error": "We have no test on magnets, whose masses depend strongly on the functional and the U."}, "notes": ["The layers lie in the ab plane.", "A carrier's mass is the harmonic mean over directions.", "The distance to the next band is the least at one k-point, among the states within 0.1 eV of the edge.", "The moments are held in their order, which a real crystal may have lost at 300 K. Another order, even of nearly the same energy, can halve or double a heavy mass.", "Values are capped at 50 mₑ. A heavier mass is only rough, and the interpolation's noise can make it far too light.", "These masses can depend strongly on the U, and with the same U two codes differed by a quarter in one of our tests. Real carriers in such a crystal may hop as small polarons, which are left out.", "The remaining notes are on the crystal's structure and ground state.", "A non-collinear magnetic order, of which none was calculated, may be lower.", "In our tests on oxides, the gap in r²SCAN with a U missed measured ones by 0.5 eV on average, and was about as often too wide as too narrow.", "r²SCAN+U+rVV10 can choose the wrong magnetic order, or give one to a crystal that really has none."], "caution": "The crystal's structure or ground state is in some doubt; see the notes after the results.", "structure": {"origin_choice": 2, "cell": {"a": 3.41, "b": 3.778, "c": 8.398}, "sites": [["Fe", "2a", 0.25, 0.25, 0.1057], ["O", "2b", 0.25, 0.75, 0.0414], ["Br", "2b", 0.25, 0.75, 0.6721]], "relaxed_in": "r²SCAN+U+rVV10 (U = 2.5 eV on Fe)", "starting_structure": "a calculated one from the Alexandria database"}, "values": {"electron_mass_mₑ": 2.7, "electron_masses_by_direction_mₑ": {"along a": 0.89, "along b": "over 50", "along c": "over 50"}, "electron_mass_within_layers_mₑ": 1.8, "electron_density_of_states_mass_mₑ": 7.3, "effective_density_of_conduction_states_at_300_K_per_cm3": 5e+20, "distance_to_the_next_conduction_band_of_its_spin_eV": 0.1, "hole_mass_mₑ": 0.83, "hole_masses_by_direction_mₑ": {"along a": 0.3, "along c": 3.9, "along b": "over 50"}, "hole_mass_within_layers_mₑ": 0.6, "hole_density_of_states_mass_mₑ": 2.5, "effective_density_of_valence_states_at_300_K_per_cm3": 9.9e+19, "distance_to_the_next_valence_band_of_its_spin_eV": 0.06}, "ground_state": {"method": "r²SCAN+U+rVV10", "program": "our DFT code", "energy_above_hull_meV_per_atom": 16, "magnetic_order": "antiferromagnetic"}, "repeats": [{"of": "a calculation of effective masses", "report": ["Carrier masses, on the structure that our DFT code relaxed, by BoltzTraP2 on VASP's bands in r²SCAN+U+rVV10 without spin–orbit coupling, whose gap is 1.67 eV. They are averaged over the carriers in all of a band edge's valleys at 300 K, with one relaxation time.", "Electrons: 0.82 mₑ along a, 170 along b and 4200 along c, with a harmonic mean of 2.43. Within the layers the mass runs from 0.82 mₑ along a to 170 along b, with a harmonic mean of 1.62, or 1.60 with the heavier counted as 50. Their density-of-states mass, with all bands and valleys, is 7.43 mₑ. At the edge's own wavevector, the next band of its spin lies 0.13 eV higher. Among the states within 0.1 eV of the edge, that vertical distance falls to about 0.10 eV.", "Holes: 0.30 mₑ along a, 3.92 along c and 60 along b, with a harmonic mean of 0.83. Within the layers the mass runs from 0.30 mₑ along a to 60 along b, with a harmonic mean of 0.60. Their density-of-states mass, with all bands and valleys, is 2.50 mₑ. At the edge's own wavevector, the next band of its spin lies 0.26 eV lower. Among the states within 0.1 eV of the edge, that vertical distance falls to about 0.06 eV.", "A mass over 50 mₑ is only rough, and the interpolation's noise can make it far too light.", "The magnetic cell is twice as large as the crystal's primitive cell. That folds the bands, so the next band can be the same one, brought from another wavevector.", "Each run chooses its own uniform k-mesh, which here has 240 points, so part of any difference from another run may be the mesh's.", "These masses can depend strongly on the U, and with the same U two codes differed by a quarter in one of our tests. Real carriers in such a crystal may hop as small polarons, which are left out."], "run_times": {"this_calculation": ["Our DFT code, r²SCAN+U+rVV10 single point (12 atoms, 40 k-points, spin-polarised): 15 s on 4 vCPUs (Intel Xeon).", "Our DFT code, r²SCAN+U+rVV10 single point (12 atoms, 192 k-points, spin-polarised): 7 s on 16 vCPUs (AMD EPYC).", "BoltzTraP2, band interpolation and Boltzmann transport (12 atoms, 12 bands, 630 irreducible k-points): 30 s on 4 vCPUs (AMD EPYC)."]}}], "notes_on_the_results": {"notes": ["Electrons: 0.89 mₑ along a, 87 along b and over 1300 along c, with a harmonic mean of 2.65. Within the layers the mass runs from 0.89 mₑ along a to 87 along b, with a harmonic mean of 1.77, or 1.76 with the heavier counted as 50. Their density-of-states mass, with all bands and valleys, is 7.32 mₑ. At the edge's own wavevector, the next band of its spin lies 0.18 eV higher. Among the states within 0.1 eV of the edge, that vertical distance falls to about 0.10 eV.", "Holes: 0.30 mₑ along a, 3.89 along c and 60 along b, with a harmonic mean of 0.83. Within the layers the mass runs from 0.30 mₑ along a to 60 along b, with a harmonic mean of 0.60. Their density-of-states mass, with all bands and valleys, is 2.50 mₑ. At the edge's own wavevector, the next band of its spin lies 0.26 eV lower. Among the states within 0.1 eV of the edge, that vertical distance falls to about 0.06 eV.", "The magnetic cell is twice as large as the crystal's primitive cell. That folds the bands, so the next band can be the same one, brought from another wavevector.", "The remaining notes are on the crystal's structure and ground state.", "In rougher runs, whose k-points may differ, another magnetic order lies only 0.2 meV per Fe below the one that is given, and has a gap in r²SCAN+U+rVV10 that is about 0.4 eV wider.", "In its magnetic order, a distortion strains the crystal by up to 0.5%, which is averaged out in the structure that is given."]}, "run_times": {"this_property": ["Our DFT code, r²SCAN+U+rVV10 single point with band energies, 7 runs (12 atoms, 192 k-points, spin-polarised): from 7 s (bands at 1 k-point) to 34 s (bands at 320 k-points) on 16 vCPUs, summing to 2.2 min.", "BoltzTraP2, band interpolation and Boltzmann transport (12 atoms, 14 bands, 627 irreducible k-points): 46 s on 4 vCPUs (AMD EPYC).", "Together these used 38 vCPU-minutes."]}}